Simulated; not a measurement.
{"formula": "Sc12C5S", "space_group": "C2/m", "property": "Bader charges", "method": {"name": "r²SCAN, with Bader's analysis of the density", "program": "our DFT code", "known_error": "In our tests on over 100 crystals, our DFT code's and VASP's mean charges of an element differed by 0.01 e in the median, and by about 0.3 e at most, in perchlorates, where our DFT code's match a calculation with all the electrons."}, "notes": ["Sites are numbered by element in the order of the structure's list, and are given only where an element's atoms differ by 0.05 e or more.", "A Bader charge is not an oxidation state: in a salt it's usually smaller, and in an alloy it also counts how the atoms share the space.", "Our own script averages the atoms' charges, and gives any maximum of the density on a bond between two like atoms of a non-metal or metalloid to those atoms.", "Electrons between the atoms, as in an electride, count as an atom's unless the density has a maximum there."], "caution": "The crystal's structure or ground state is in some doubt; see the notes after the results.", "values": {"mean_charges_e": {"Sc": 1.14, "C": -2.4, "S": -1.72}, "charges_of_unlike_sites_e": {"Sc1": 0.93, "Sc2": 1.37, "Sc3": 0.92, "Sc4": 1.36}, "mean_basin_volumes_Å3": {"Sc": 17.1, "C": 19.8, "S": 24.3}}, "structure": {"cell": {"a": 5.848, "b": 10.13, "c": 11.281, "beta": 99.97}, "sites": [["Sc", "4i", 0.0962, 0, 0.3808], ["Sc", "4i", 0.2957, 0, 0.8909], ["Sc", "8j", 0.1422, 0.318, 0.3808], ["Sc", "8j", 0.2026, 0.1673, 0.1094], ["C", "2a", 0, 0, 0], ["C", "4g", 0, 0.3335, 0], ["C", "4h", 0, 0.1667, 0.5], ["S", "2d", 0, 0.5, 0.5]], "relaxed_in": "r²SCAN", "starting_structure": "a calculated one from the Alexandria database"}, "ground_state": {"method": "r²SCAN", "program": "our DFT code", "energy_above_hull_meV_per_atom": 29, "magnetic_order": "ferrimagnetic", "kind_of_order_is_decided_in_this_method": false}, "notes_on_the_results": {"notes": ["The remaining notes are on the crystal's structure and ground state.", "The magnetic order is undecided, since a rougher run with opposed spins, which are slight within the atomic spheres, ended near or below parallel spins and wasn't followed up. DFT often gives a metal weak moments that the real one lacks, so this one's may not be real."]}, "run_times": {"this_property": ["Our DFT code, r²SCAN single point with Bader charges, 2 runs (18 atoms, 300 k-points, spin-polarised): 83 s to 2.4 min each on 16 vCPUs (AMD EPYC)."]}}